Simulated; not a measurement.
{"formula": "Sn5O6", "space_group": "P2_1/c", "property": "surface energy and band edges", "of": {"face": "(1 0 0)", "terminations": ["Sn, with O at 0.77 Å, O at 1.86 Å, Sn at 2.64 Å and O at 3.42 Å beneath it as cut", "Sn, with O at 0.76 Å and O at 1.92 Å beneath it as cut"]}, "method": {"name": "r²SCAN+rVV10 on a slab, with HSE06 for the band edges that are marked so", "program": "dft", "known_error": "In our tests on ten faces, ionisation energies were on average 0.4 eV off in HSE06 and 0.8 in r²SCAN, and up to 1.1 and 1.7 too low (MgO), and seven faces' affinities 0.3 and 0.4 eV off on average, and up to 0.9 and 1.2; the surface energy is untested."}, "notes": ["Layers, chains or molecules can stay where the learned potential left them, with forces under the limit, so the outer atoms' moves are unsure.", "The cut breaks no bond between nearest neighbours.", "The slab's two sides differ, so its energy and stress are their means, and any pair of numbers is in the order of the terminations.", "The slab is bare and stoichiometric. A learned potential (PET-OMat) chose its cut and starting positions, from which r²SCAN+rVV10 relaxed it, with its middle held. A reconstruction may have been missed.", "The values leave out spin–orbit coupling.", "The remaining notes are on the crystal's structure and ground state.", "The gap in r²SCAN+rVV10 is typically 20 to 30% too narrow, by our tests."], "values": {"mean_surface_energy_J_per_m2": 0.22, "cleavage_energy_meV_per_A2": 27.0, "ionisation_energy_eV": [5.0, 5.0], "electron_affinity_eV": [3.25, 3.26], "ionisation_energy_hse06_eV": [5.15, 5.16], "electron_affinity_hse06_eV": [3.02, 3.03], "mean_tensile_surface_stress_averaged_over_directions_N_per_m": -0.1, "outer_atoms_move_out_from_slab_middle_A": [{"Sn": 0.0}, {"Sn": 0.02}]}, "structure": {"cell": {"a": 13.536, "b": 4.845, "c": 5.771, "beta": 91.93}, "sites": [["Sn", "2a", 0, 0, 0], ["Sn", "4e", 0.1954, 0.0015, 0.345], ["Sn", "4e", 0.4009, -0.0014, 0.8217], ["O", "4e", 0.0578, 0.1981, 0.2908], ["O", "4e", 0.1386, 0.6808, 0.5363], ["O", "4e", 0.4573, 0.1853, 0.1266]], "relaxed_in": "r²SCAN+rVV10", "starting_structure": "a calculated one from the Materials Project", "slab": {"atoms": 44, "thickness_A": 27.1, "surface_cell": {"a": 4.85, "b": 5.77, "gamma": 90.0}}}, "ground_state": {"method": "r²SCAN+rVV10", "program": "dft", "energy_above_hull_meV_per_atom": 38, "magnetic_order": "none"}, "run_times": {"this_property": ["The learned potential PET-OMat, first guess at the structure, which DFT may not use (22 atoms): 13 s on 4 vCPUs (Intel Xeon).", "The learned potential PET-OMat, screening and relaxations of candidate slabs, 2 runs: 5.5 min (at most 200 atoms, 3 faces) and 8.0 min (at most 128 atoms, 15 faces) on 16 vCPUs.", "r²SCAN+rVV10 single point, 2 runs (44 atoms, 20 k-points, cell with vacuum): 25 to 27 s each on 16 vCPUs (AMD EPYC).", "r²SCAN+rVV10 single point (22 atoms, 9 k-points, cell with vacuum): 19 s on 4 vCPUs (AMD EPYC).", "r²SCAN+rVV10 single point, 2 runs (22 atoms): 22 s (40 k-points) and 31 s (20 k-points, cell with vacuum) on 4 vCPUs (Intel Xeon).", "r²SCAN+rVV10 relaxation in a fixed cell (22 atoms, 12 k-points, cell with vacuum, 5 steps): 25 s on 4 vCPUs (Intel Xeon 6975P-C).", "r²SCAN+rVV10 relaxation in a fixed cell (44 atoms, 12 k-points, cell with vacuum, 3 steps): 20 s on 16 vCPUs (AMD EPYC).", "r²SCAN+rVV10 single point with band energies (44 atoms, 20 k-points, bands at 28 k-points, cell with vacuum): 45 s on 16 vCPUs (AMD EPYC).", "r²SCAN+rVV10 single point with band energies, 2 runs (22 atoms, bands at 1 k-point): 13 s (30 k-points) and 16 s (24 k-points) on 4 vCPUs (AMD EPYC).", "HSE06 single point with band energies (22 atoms, 24 k-points, bands at 4 k-points): 39 s on 16 vCPUs (AMD EPYC).", "HSE06 single point (22 atoms, 9 k-points, cell with vacuum): 22 s on 16 vCPUs (AMD EPYC).", "Together these used 4.5 vCPU-hours."]}}